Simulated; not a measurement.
{"formula": "Na2CeTiS4", "space_group": "P2/m", "property": "relaxed structure and formation energy", "method": {"name": "r²SCAN", "program": "dft", "known_error": "On compounds other than oxides and halides in our tests, it missed measured formation enthalpies by 0.06 eV per atom and volumes by 1.6% on average. Its competing phases and elements may have used any of our builds. Put on one zero, their energies agreed within 0.13 meV per atom in nine of ten, but about one magnetic run in fifty ended in another state."}, "notes": ["A learned potential took the relaxation's first steps, and DFT finished it. No distortion of lower symmetry was looked for, except any that an order of spins or orbitals brings, so the crystal may be unstable against one.", "The hull is built from a list of measured and predicted phases of these elements, in the same method. Most of those were relaxed by a learned potential and then loosely by DFT, which in a few left the potential's cell as it was.", "In our tests the cohesive energies of 22 transition metals missed by 0.4 eV per atom on average, and a compound carries its elements' errors in proportion.", "A label such as Na1 counts that element's sites, in the structure's order.", "The formation energy is relative to bcc Na, fcc Ce, ω-Ti (lower in r²SCAN than its usual form) and orthorhombic S₈.", "Our list of phases has no other structure of this formula, so none was compared.", "r²SCAN leaves the 4f electron of trivalent Ce at the Fermi level, which can make an insulator a metal. A partly filled 4f shell has several states in r²SCAN, and a calculation can end in one that is up to 0.1 eV per atom above the lowest.", "Without a U, r²SCAN can turn an insulating sulfide or selenide with moments into a metal, as r²SCAN did GaV₄S₈ in our tests, though most such metals had no gap in HSE06 either.", "r²SCAN can give a metal moments that are too large, or that the real one lacks, and can choose the wrong order.", "The moment on Ce is the spin alone, without the orbital moment, which opposes the spin and is usually larger."], "caution": "Some of these results are doubtful; see the notes after them.", "values": {"formation_energy_eV_per_atom": -1.773, "energy_above_hull_meV_per_atom": 73, "cohesive_energy_eV_per_atom": 4.6, "band_gap_eV": 0.0, "states_at_fermi_level_per_eV_per_atom": 0.4, "unenhanced_sommerfeld_coefficient_mJ_per_K2_per_mol_of_atoms": 0.93, "density_g_per_cm3": 3.45, "volume_Å3_per_atom": 21.79, "magnetic_order": "ferromagnetic", "kind_of_order_is_decided_in_this_method": false, "net_moment_μB_per_formula_unit": 2.0, "dimensions_of_bonding": 3, "is_polar": false, "nearest_neighbours_Å": {"Ti–S": 2.57, "Ce–S": 2.8, "Na–S": 2.81}, "neighbours": {"Na1": "6 S (4 at 3.00 and 2 at 3.01 Å) [NaS₆ octahedron, angles 81 to 99°]", "Na2": "6 S at 2.81 Å [NaS₆ octahedron, angles 80 to 100°]", "Ce": "6 S at 2.80 Å [CeS₆ octahedron, angles 83 to 97°]", "Ti": "6 S (2 at 2.57 and 4 at 2.60 Å) [TiS₆ octahedron, angles 83 to 97°]", "S1": "1 Ti at 2.57 Å, 2 Ce at 2.80 Å and 3 Na (2 at 2.81 and 1 at 3.01 Å)", "S2": "2 Ti at 2.60 Å, 1 Ce at 2.80 Å and 3 Na (1 at 2.81 and 2 at 3.00 Å)"}, "shortest_distances_of_other_pairs_Å": {"Na–Na": 3.89, "Ce–Ti": 3.89, "Ce–Ce": 3.91, "Ti–Ti": 3.91}, "lowest_mixture_of_other_formulas": [{"formula": "NaCeS2", "space_group": "R-3m", "share_of_atoms": 0.5, "formation_energy_eV_per_atom": -2.094, "structure_is_from": "the Materials Project"}, {"formula": "NaTiS2", "space_group": "R-3m", "share_of_atoms": 0.5, "formation_energy_eV_per_atom": -1.597, "structure_is_from": "the Materials Project"}], "energy_above_that_mixture_meV_per_atom": 73}, "structure": {"cell": {"a": 6.735, "b": 3.908, "c": 6.995, "beta": 108.74}, "sites": [["Na", "1a", 0, 0, 0], ["Na", "1e", 0.5, 0.5, 0], ["Ce", "1f", 0, 0.5, 0.5], ["Ti", "1g", 0.5, 0, 0.5], ["S", "2m", 0.2696, 0, 0.7301], ["S", "2n", 0.2852, 0.5, 0.2847]], "relaxed_in": "r²SCAN", "before_relaxation": {"source": "a calculated one from the Alexandria database", "space_group": "P2/m", "cell": {"a": 6.615, "b": 3.873, "c": 7.074, "beta": 108.46}, "sites": [["Na", "1a", 0, 0, 0], ["Na", "1e", 0.5, 0.5, 0], ["Ce", "1f", 0, 0.5, 0.5], ["Ti", "1g", 0.5, 0, 0.5], ["S", "2m", 0.2646, 0, 0.7279], ["S", "2n", 0.2824, 0.5, 0.2851]]}}, "notes_on_the_results": {"notes": ["The states at the Fermi level are averaged over about 0.1 eV. Its bands overlap so little that this average may be what gives it most of them, so they and the Sommerfeld coefficient are only rough.", "Through its 6 S, Na1 shares edges with 6 Na, 4 Ce and 2 Ti, and corners with 6 Ti. Through its 6 S, Na2 shares edges with 6 Na, 2 Ce and 4 Ti, and corners with 6 Ce. Through its 6 S, Ce shares edges with 6 Na, 2 Ce and 4 Ti, and corners with 6 Na. Through its 6 S, Ti shares edges with 6 Na, 4 Ce and 2 Ti, and corners with 6 Na.", "The magnetic order is undecided, since the lowest states are too close to rank with confidence.", "Relaxing the crystal in its magnetic order failed or led to another order, so its structure is not its own minimum.", "A distortion to a lower symmetry strains the crystal by up to 0.4% and shifts atoms by up to 0.04 Å, which is averaged out in the structure that is given. Before that averaging, Ti has 6 S (4 at 2.57 and 2 at 2.63 Å).", "Any gap is under 0.05 eV, as the valence and conduction bands touch or nearly do."]}, "run_times": {"relaxation_and_ground_state": ["The learned potential PET-MAD, first guess at the structure, which DFT may not use (8 atoms): 7 s on 4 vCPUs (AMD EPYC).", "r²SCAN single point, 8 runs (8 atoms): from 11 s (54 k-points, spin-polarised) to 28 s (200 k-points, spin-polarised, light settings) on 4 vCPUs (Intel Xeon), summing to 2.7 min.", "r²SCAN single point, 17 runs (spin-polarised): from 7 s (8 atoms, 490 k-points) to 2.5 min (16 atoms, 320 k-points) on 16 vCPUs, summing to 11 min.", "r²SCAN relaxation, 5 runs (spin-polarised): from 6 s (8 atoms, 120 k-points, 6 steps) to 5.0 min (16 atoms, 320 k-points, 10 steps) on 16 vCPUs, summing to 16 min.", "r²SCAN single point (8 atoms, 200 k-points, spin-polarised, light settings): 71 s on 4 vCPUs (Intel Xeon).", "r²SCAN single point, 2 runs (16 atoms, spin-polarised, light settings): 39 s (100 k-points) and 67 s (120 k-points) on 16 vCPUs (Intel Xeon).", "r²SCAN single point with band energies, 3 runs (8 atoms, 490 k-points, spin-polarised): from 74 s (bands at 610 k-points) to 91 s (bands at 29 k-points) on 16 vCPUs (Intel Xeon), summing to 4.2 min.", "Together these used 9.0 vCPU-hours."]}}